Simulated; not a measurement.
{"property": "segregation of a dopant, solute or vacancy to a planar fault", "host": "Ru", "host_structure": "fcc", "fault": "coherent twin boundary on (1 1 1)", "guest": "As on a site of Ru", "series": ["Guests on sites of Ru at the coherent twin boundary on (1 1 1) in fcc Ru"], "definition": "A segregation energy is that of the cell with the guest at a site, less that with it at the reference, 8.7 Å from the fault's middle. A negative one means that the fault binds the guest.", "method": "r²SCAN, with plane waves and PAW, in a fixed periodic cell of 192 sites, in which the faults lie 17 Å apart and the guest 9.3 Å from its images. The learned potential PET-MAD, which knows no charge, relaxed 15 starts, with the guest or its neighbours pushed off each site. r²SCAN relaxed every atom, from each ideal site, keeping each start's symmetry. The plane waves faded out smoothly about a cutoff of 450 eV, with Gaussian smearing of 0.2 eV, and energies are taken to zero width. It was relaxed on 4×4×1 k-points, and its energy is on 7×7×2. The DFT code's search for lower electronic states ran on each final structure, on the coarser mesh, and included magnetic ones. PBEsol and RPBE repeated the main sites as single points on r²SCAN's structures, at 360 and 360 eV. The structures were scaled by 0.996 for PBEsol and 1.012 for RPBE, which brings the pure host to that functional's own volume. There is no spin–orbit coupling, and no vibration or temperature. Neighbours are listed out to 3.27 Å, or to 1.22 times the nearest one's distance if that is more.", "known_errors": "No segregation energy has been checked directly. The changes that they imply in an intrinsic fault's energy missed their check against four measured alloys of Cu and Ag, with 5 to 10% of solute: all fell, as measured, but the median error was 75% (8 mJ/m²), and the three of Cu fell too far. Wider or longer cells, or denser k-meshes, moved the energies of ten substitutional solutes in nonmagnetic elemental metals by 0.005 eV (5%) on average, and at most by 0.02. Larger cells weren't tried in compounds. A search with three times the starts and no symmetry changed one of 13 cases drawn at random, none of them an interstitial, by over 0.01 eV. That was Ni in TiN, by 0.06, which can leave its site in several directions. A metal's expansion is an estimate, corrected by the finer mesh's stress and a guessed stiffness, and can differ by 0.05 Å from its relaxed structure's.", "doubts": ["Some of these results are doubtful; see the notes after them."], "segregation_energy_on_the_site_nearest_the_fault's_middle_eV": {"r2SCAN": 0.214, "PBEsol": 0.185, "RPBE": 0.203}, "agreement": "The methods agree on the sign. They span 0.029, or 14% of their mean size.", "lowest_site_near_the_fault": {"height_ang": -4.36, "segregation_energy_eV": {"r2SCAN": -0.004, "PBEsol": -0.012, "RPBE": -0.006}}, "sites": [{"height_ang": 0.0, "segregation_energy_eV": {"r2SCAN": 0.214, "PBEsol": 0.185, "RPBE": 0.203}, "r2SCAN": {"without_the_guest": {"stacking": "hexagonal", "neighbours_ang": "6 Ru at 2.638, 6 Ru at 2.677", "bader_charge_e": 0.01}, "neighbours_ang": "6 Ru at 2.687, 6 Ru at 2.716", "move_off_the_site_ang": 0.0, "bader_charge_e": -0.17, "segregation_on_the_coarser_mesh_eV": 0.252}}, {"height_ang": -2.14, "segregation_energy_eV": {"r2SCAN": 0.277, "PBEsol": 0.253, "RPBE": 0.252}, "r2SCAN": {"without_the_guest": {"stacking": "cubic", "neighbours_ang": "3 Ru at 2.638, 6 Ru at 2.677, 3 Ru at 2.709", "bader_charge_e": 0.0}, "neighbours_ang": "3 Ru at 2.695, 3 Ru at 2.704, 6 Ru at 2.735", "move_off_the_site_ang": 0.07, "bader_charge_e": -0.18, "segregation_on_the_coarser_mesh_eV": 0.296}}, {"height_ang": -4.36, "segregation_energy_eV": {"r2SCAN": -0.004, "PBEsol": -0.012, "RPBE": -0.006}, "r2SCAN": {"without_the_guest": {"stacking": "cubic", "neighbours_ang": "3 Ru at 2.661, 6 Ru at 2.677, 3 Ru at 2.709", "bader_charge_e": -0.01}, "neighbours_ang": "3 Ru at 2.711, 6 Ru at 2.723, 3 Ru at 2.770", "move_off_the_site_ang": 0.01, "bader_charge_e": -0.2, "segregation_on_the_coarser_mesh_eV": -0.005}}, {"height_ang": -6.53, "segregation_energy_eV": {"r2SCAN": 0.139}, "r2SCAN": {"without_the_guest": {"stacking": "cubic", "neighbours_ang": "3 Ru at 2.661, 6 Ru at 2.677, 3 Ru at 2.682", "bader_charge_e": 0.01}, "neighbours_ang": "3 Ru at 2.718, 6 Ru at 2.724, 3 Ru at 2.731", "move_off_the_site_ang": 0.0, "bader_charge_e": -0.18, "segregation_on_the_coarser_mesh_eV": 0.106}}, {"height_ang": -8.72, "role": "the reference", "stands_at_eV": 0.0, "r2SCAN": {"without_the_guest": {"stacking": "cubic", "neighbours_ang": "6 Ru at 2.677, 6 Ru at 2.682", "bader_charge_e": 0.0}, "neighbours_ang": "6 Ru at 2.726, 6 Ru at 2.731", "move_off_the_site_ang": 0.0, "bader_charge_e": -0.2}}], "change_in_the_fault's_energy_for_each_percent_of_those_sites_mJ_per_m2": {"about": "It's an estimate for dilute guests spread at random, with no segregation. One part sums the energies on the 5 atomic planes of Ru nearest the fault, and is uncertain by about 17.9, from the reference alone. The other is from the fault's own stress, as each per cent changes the lattice by +0.043%, taken as alike along all axes.", "r2SCAN": 18.0, "its_parts": {"from_the_sites": 19.7, "from_the_lattice": -1.7}}, "relaxation_volume_at_the_reference_from_the_cell's_pressure_r2SCAN_ang3": 1.8, "clean_fault_r2SCAN": {"energy_mJ_per_m2": -252, "expansion_along_the_normal_ang": -0.04, "volume_for_each_site_ang3": 13.53}, "perfect_crystal_r2SCAN": {"space_group": "Fm-3m (225)", "unstrained_cell_to_which_the_indices_refer": {"a_ang": 3.786, "b_ang": 3.786, "c_ang": 3.786, "alpha": 90.0, "beta": 90.0, "gamma": 90.0}, "bulk_modulus_at_fixed_shape_and_sites_GPa": 332}, "structures_r2SCAN": {"about": "The atoms are those nearest the guest, in Å from it, with z along the fault's normal.", "cell_ang": [[8.031, -4.636, 0.0], [0.0, 9.273, 0.0], [0.0, 0.0, 34.883]], "at_a_height_of_0.0_ang": ["As 0.000 0.000 0.000", "Ru 1.332 2.333 0.000", "Ru 2.687 -0.014 0.000", "Ru -1.355 -2.320 0.000", "Ru 1.355 -2.320 0.000", "Ru -2.687 -0.014 0.000", "Ru -1.332 2.333 0.000", "Ru -1.377 0.795 -2.202", "Ru -1.377 0.795 2.202", "Ru 0.000 -1.590 -2.202", "Ru 0.000 -1.590 2.202", "Ru 1.377 0.795 -2.202", "Ru 1.377 0.795 2.202", "Ru -2.676 -1.545 -2.143", "Ru -2.676 -1.545 2.143", "Ru 2.676 -1.545 -2.143", "Ru 2.676 -1.545 2.143", "Ru 0.000 3.090 -2.143", "Ru 0.000 3.090 2.143", "Ru 4.013 0.779 -2.139", "Ru 4.013 0.779 2.139", "Ru -2.681 3.086 -2.139", "Ru -2.681 3.086 2.139", "Ru -1.332 -3.865 -2.139", "Ru -1.332 -3.865 2.139", "Ru 1.332 -3.865 -2.139", "Ru 1.332 -3.865 2.139", "Ru 2.681 3.086 -2.139", "Ru 2.681 3.086 2.139", "Ru -4.013 0.779 -2.139"], "at_the_reference": ["As 0.000 0.000 0.000", "Ru 1.363 2.361 0.000", "Ru 2.726 0.000 0.000", "Ru -1.363 -2.361 0.000", "Ru 1.363 -2.361 0.000", "Ru -2.726 0.000 0.000", "Ru -1.363 2.361 0.000", "Ru 1.365 0.788 -2.230", "Ru -1.365 -0.788 2.230", "Ru 1.365 -0.788 2.230", "Ru 0.000 -1.576 -2.230", "Ru 0.000 1.576 2.230", "Ru -1.365 0.788 -2.230", "Ru 2.668 1.540 2.185", "Ru -2.668 -1.540 -2.185", "Ru 0.000 -3.081 2.185", "Ru 2.668 -1.540 -2.185", "Ru -2.668 1.540 2.185", "Ru 0.000 3.081 -2.185", "Ru 1.333 0.769 4.366", "Ru -1.333 -0.769 -4.366", "Ru 0.000 -1.539 4.366", "Ru 1.333 -0.769 -4.366", "Ru -1.333 0.769 4.366", "Ru 0.000 1.539 -4.366", "Ru 4.015 2.318 0.000", "Ru 0.000 4.636 0.000", "Ru 4.015 -2.318 0.000", "Ru -4.010 -0.778 2.196", "Ru 2.679 3.084 -2.196"]}, "notes_on_the_results": {"doubts": ["The two farthest sites differ by 0.139 eV, or 50% of the largest energy near the fault, so the reference is that uncertain."]}, "run_times": ["r²SCAN relaxation of the perfect crystal, in the DFT code (1 atoms): 14 s on 8 vCPUs (AMD EPYC).", "r²SCAN relaxation of a fault, with single points of it and of the perfect crystal, in the DFT code (16 atoms): 452 s on 16 vCPUs (AMD EPYC).", "a search of a guest's sites and forms on the learned potential PET-MAD (192 atoms): 79 s on 16 vCPUs (Intel Xeon).", "r²SCAN runs of the wide cell without a guest, in the DFT code, 2 runs (192 atoms): 132 to 582 s each on 16 vCPUs (AMD EPYC).", "r²SCAN relaxation and single point of a guest at one site, in the DFT code, 5 runs (192 atoms): 1,398 to 3,718 s each on 32 vCPUs (AMD EPYC, Intel Xeon).", "PBEsol search for the perfect crystal's volume, in the DFT code (1 atoms): 8 s on 8 vCPUs (AMD EPYC).", "PBEsol single points on r²SCAN's structures, in the DFT code, 4 runs (192 atoms): 629 to 4,701 s each on 16 vCPUs (AMD EPYC, Intel Xeon, Intel Xeon Platinum 8488C).", "RPBE search for the perfect crystal's volume, in the DFT code (1 atoms): 7 s on 8 vCPUs (AMD EPYC).", "RPBE single points on r²SCAN's structures, in the DFT code, 4 runs (192 atoms): 986 to 1,828 s each on 16 vCPUs (AMD EPYC, AMD EPYC 9755, Intel Xeon 6975P-C)."]}